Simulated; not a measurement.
{"formula": "TlSbP2S6", "space_group": "P2_1", "property": "point defect", "of": {"defect": "Br on S's site", "site": ["S", "2a", 0.3309, 0.4247, 0.0003]}, "method": {"name": "r²SCAN+rVV10 supercell at one k-point, searched from several starting structures in PBEsol, corrected for its size, and set against HSE06's band edges", "program": "VASP 6.6.1, with our DFT code for the band edges and the permittivity, and pydefect 0.10.1 for the correction"}, "notes": ["Only the nearest neighbours are listed, so longer bonds may be left out. In such a compound of Tl, HSE06's gap may be too wide as well as too narrow, and the levels' depths err with it. The edges' error also passes into the formation energies of charged states, and of those with a shallow or localised carrier.", "The remaining notes are on the crystal's structure and ground state.", "The gap in r²SCAN+rVV10 is typically 20 to 30% too narrow, by our tests."], "values": {"host_band_gap_eV": 2.63, "stable_charges": [1, -1], "transition_levels": [{"charges": "+1/-1", "above_valence_band_eV": 1.52, "below_conduction_band_eV": 1.11}], "formation_energy_with_fermi_level_at_valence_band_top_eV": {"+1": -0.43, "0": 1.35, "-1": 2.61}, "formation_energy_with_fermi_level_in_mid_gap_eV": 0.89, "growth_for_these_energies": {"favours_the_defect": "most", "chemical_potentials_from_elements_at_0_K_eV": {"Br": -1.08, "S": -0.5}, "in_equilibrium_with": ["Br₂ gas at 1000 K and 1 bar", "elemental P", "solid TlBr from the Materials Project", "solid Sb₂S₃ from the Materials Project"]}, "capture_of_a_carrier": {"charge_before": 0, "captures": "electron", "zero_phonon_line_eV": 1.37, "relaxation_energy_eV": 0.98, "mean_phonon_energy_meV": 21, "huang_rhys_factor": 47.3, "classical_barrier_to_nonradiative_capture_eV": 0.04, "emission_peak_if_radiative_eV": null, "emission_width_at_300_K_eV": null}}, "structure": {"cell": {"a": 6.592, "b": 7.667, "c": 9.597, "beta": 91.13}, "sites": [["Tl", "2a", 0.1898, 0, 0.006], ["Sb", "2a", 0.3159, 0.7119, 0.4834], ["P", "2a", 0.1939, 0.2917, 0.3259], ["P", "2a", 0.3002, 0.5106, 0.1916], ["S", "2a", 0.0707, 0.7062, 0.7529], ["S", "2a", 0.0897, 0.6964, 0.2291], ["S", "2a", 0.1683, 0.4069, 0.5206], ["S", "2a", 0.3309, 0.4247, 0.0003], ["S", "2a", 0.4123, 0.1014, 0.3245], ["S", "2a", 0.441, 0.0863, 0.6991]], "relaxed_in": "r²SCAN+rVV10", "starting_structure": "a calculated one from the Materials Project"}, "ground_state": {"method": "r²SCAN+rVV10", "program": "our DFT code", "energy_above_hull_meV_per_atom": 0, "magnetic_order": "none"}, "notes_on_the_results": {"notes": ["Charges from +3 to −1 were calculated, in a supercell of 60 atoms whose images lie 10.1 Å apart. There, at one mean-value k-point, away from Γ, VASP relaxed 18 defect structures with PBEsol, and then, with r²SCAN+rVV10, the best at each charge that the defect held. A relaxation stops, often at its first step in the second functional, once it is predicted to gain under 4 meV more in the first or 8 meV in the second, and that gain is counted. One that runs out of steps may have up to 50 meV left. The size correction (after Kumagai and Oba) uses a static permittivity of 13 to 24 by axis. Of three sites it is on the one that is lowest at a charge of +1, by 0.05 and 0.35 eV in PBEsol. Its other charges were started only there, and on another site its levels may differ. Of the six sites that S has, only three were calculated.", "Aligned by the mean electrostatic potential, HSE06's valence-band top lies 0.26 eV below r²SCAN+rVV10's, and its conduction-band bottom 0.22 eV above r²SCAN+rVV10's, whose gap is 2.15 eV with the supercell's settings. These values leave out spin–orbit coupling, which narrows the ground state's gap by 0.06 eV. Unless it is said below, a deep level stays put while those edges move, so its depth changes by that edge's shift.", "The level (+1/−1) takes more than one electron at once (negative U), and there the charge 0 lies 0.26 eV higher.", "At a charge of +1, it has 1 P at 2.24 Å, where S had 1 P at 1.96 Å. At a charge of −1, it has 1 P at 3.10 Å, 3 Tl at 3.15 to 3.27 Å and 5 S at 3.22 to 3.73 Å, where S had 1 P at 1.96 Å and 1 Tl at 3.21 Å, and lies 1.0 Å off the site.", "At a charge of 0 the defect can capture an electron from the conduction-band bottom, which frees 1.37 eV. The atoms then move, by 9.3 amu^½ Å in mass-weighted distance, and give 0.98 eV to phonons, so the emission peaks at 0.39 eV. Of that relaxation, 0.15 eV is the correction for the cell's size, mostly for the ions' polarisation beyond it. The motion and its forces are only those within the cell. By the forces that set off that motion, the phonons' mean energy is 21 meV, and so the Huang–Rhys factor is 47. That makes the band 0.34 eV wide at half its height in the cold, and 0.54 eV at 300 K. The two states' parabolas cross 0.04 eV up, which is the classical barrier to capture without light. Any error in HSE06's gap passes into these energies. This capture is at the level (0/−1), 1.26 eV above the valence-band top and 1.37 eV below the conduction-band bottom. That isn't among the levels above, since the state at a charge of 0 misses being stable by 0.26 eV where it comes nearest. In that state, with one unpaired electron and 68% of the atoms' spin on one Br and one P, it has 1 P at 2.70 Å and 1 Tl at 3.22 Å, where S had 1 P at 1.96 Å and 1 Tl at 3.39 Å, and lies 0.6 Å off the site. Stiff modes rule the phonons' mean energy, so the Huang–Rhys factor is a lower bound. By these energies so much of what the capture frees goes to phonons that it would hardly give light, so its peak and width are only for information. The electron is taken from its band's edge, though by this method it first traps itself in this crystal, by 0.40 eV, which would lower the zero-phonon line by as much. In our tests in GaN, this method's emission peaks were 0.15 to 0.9 eV too low.", "Br₂ is taken as no richer than at 1000 K and 1 bar, and all else is at 0 K. With the Fermi level less than 0.43 eV above the valence-band top, or less than 0.02 eV below the conduction-band bottom, its energy is below zero, so it would form until it had pushed the Fermi level back."], "on_the_method": {"known_error": "Twenty donors' levels were 0.15 eV from measured ones on average, but the seven deeper than 0.1 eV were 0.4 off and the worst 1.4; formation energies were 0.5 eV off for Schottky and Frenkel pairs, nearly all in halides, and a like calculation of neutral oxygen vacancies was 0.8 eV off."}}, "run_times": {"this_property": ["Our DFT code, r²SCAN single point (20 atoms, 24 k-points): 18 s on 4 vCPUs (AMD EPYC).", "Our DFT code, r²SCAN single point (20 atoms, 80 k-points): 13 s on 16 vCPUs (AMD EPYC).", "Our DFT code, r²SCAN single point with band energies, 3 runs (20 atoms, 24 k-points): from 12 s (bands at 20 k-points) to 23 s (bands at 74 k-points) on 16 vCPUs (AMD EPYC), summing to 51 s.", "Our DFT code, HSE06 single point with band energies (20 atoms, 24 k-points, bands at 3 k-points): 1.8 min on 32 vCPUs (Intel Xeon).", "Our DFT code, r²SCAN single point with band energies (20 atoms, 36 k-points, bands at 4 k-points): 36 s on 4 vCPUs (Intel Xeon).", "Our DFT code, r²SCAN DFPT Γ-point phonons, permittivity and Born charges with their ground state (20 atoms, 36 k-points, further k-points of its own for the field's response): 67 s on 16 vCPUs (AMD EPYC).", "pydefect, finite-size charge corrections, 19 runs: 1 to 2 s each on 4 vCPUs (AMD EPYC), summing to 37 s.", "Its runs, timed or not, include those on the perfect crystal, and any on an element, but not those behind its hull of competing phases."]}}